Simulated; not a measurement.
{"title": "Selective deposition: a molecule's loss from a full layer of hexyne [3-hexyne] on amorphous Ta₂O₅ with 4.7 OH per nm², by heat", "notation": "A star marks what is bound to the surface. Where an atom or a bond is called the face's, it may be the layer's.", "scope": "Only a few sorts of loss were searched, and “the by-product” is whatever leaves the layer. The molecule's going back as it came isn't among them. A step that takes a proton of the face's was tried only for a molecule with one nearby. No other isomer of what leaves was searched.", "series": [{"series": "Selective deposition: a molecule's loss from a layer of hexyne [3-hexyne] on each surface, by heat", "what_changes": "the surface"}, {"series": "Selective deposition: a molecule's loss from a layer of each inhibitor on amorphous Ta₂O₅ with 4.7 OH per nm², by heat", "what_changes": "the inhibitor"}], "method": {"slab": "The slab was cut from a glass that the learned potential PET-MAD-S 1.6 quenched from the melt, and that r²SCAN+rVV10 relaxed to zero stress. Its lower part is held, and carries three split water molecules. That potential placed the water, and annealed the slab, and r²SCAN+rVV10 then chose among several forms. It carries a layer of C₆H₁₁ from hexyne, held by C–O bonds, in place of some of the face's H (hexyne + H* → C₆H₁₁*), with 4 in the cell, or 3.1 per nm². Learned potentials proposed that packing, and it's full by our own criterion. For each sort of loss up to three molecules were tried, from the half that the potential finds better held (or the nearest pairs, for a disulfide), and the easiest is given. A weaker one may go sooner, and the last ones later. For this record DFT relaxed all but the 49 held atoms of the slab's 166 (Ta₂₄C₂₄H₅₂O₆₆), in a periodic cell of 11.13 by 11.42 Å at 92° (1.27 nm²) that is 32.5 Å high.", "dft": "Plane-wave PAW DFT, with a cutoff of 540 eV (around which the plane waves fade out), the Γ point alone, Gaussian smearing of 0.01 eV and a dipole correction. Each gas is one molecule in a box, at the same cutoff. Structures were converged on r²SCAN+rVV10's own forces, to 0.03 eV/Å unless a doubt says otherwise, by our optimiser, in which a learned potential only chooses the next point. Each energy is then a single point with a search for lower electronic states, magnetic ones included. The values in HSE06-D3(BJ), optB88-vdW, rev-vdW-DF2 and ωB97M-V are such single points on r²SCAN+rVV10's structures, and not those methods' own minima or saddles.", "search_for_reactions": "The sorts of reaction were chosen by rule, from the molecule's groups and the face's sites. Each was searched with the potential PET-MAD (PET-MAD-S 1.6, learned from r²SCAN without spin), with D3(BJ) added, from many conformers at a few sites of each kind, by climbing from half-made bonds and by driving them. DFT followed the likeliest paths of the likeliest sorts, going by their tops and by how firmly their products are held. A product is its own path's, and a lower one may lie at another site. A saddle has a negative curvature in DFT, and was followed down on both sides. No barrier was searched for between the layer and a path's own start. A lower path, or another reaction altogether, may exist.", "warnings": "The optimiser's points go through the program's interface for dynamics, which can warn of a trajectory's energy whenever the search jumps to an unrelated structure. A real change of electronic state at a given structure shows against its single point, and is then listed as a doubt.", "states": "All of these are r²SCAN+rVV10's, unless a key names another method. An atom's number is its place in the cell, and a bonded neighbour is any atom within about 1.3 times the sum of the covalent radii, which at a saddle can be a mere contact. Energies count from the surface before the step, with any arriving gas far away. An imaginary wavenumber is from DFT's curvature along a direction that the optimiser's model gave, so its size is a lower limit. A slab's gap and edges are those of the whole thin slab at its k-points, surface states and underside included, so they aren't the material's own. Where a molecule has no bound empty level, its LUMO is a state of its box. The dipole is the whole cell's, and is positive where its positive end is on top. Lists of vibrations hold the other atoms still, and so can give a smaller imaginary one. Positions are those of the molecule and the atoms that hold it, with the vacuum along +z."}, "known_errors": ["This method's transition states missed our check against measurements: r²SCAN+rVV10 put 18 of 19, mostly of small molecules on silicon and metals, lower against the gas than experiments do, and was off by 0.38 eV on average (76% of their mean size, or 3.7 decades in a rate at 250 °C), and rev-vdW-DF2 by 0.30 eV (59%). A second check judged r²SCAN+rVV10's mean errors by pass marks that we fixed beforehand. Its measurements are mostly of small molecules, and its desorptions mostly of weakly bound ones, near 200 K. The 55 free-energy barriers to desorption from metals were 22% off, mostly too high, which passes, but is no better than guessing one value for all (rev-vdW-DF2 was 30% off, mostly too low, and misses). Without Au and Ag r²SCAN+rVV10's error is 32%, which would miss. The 31 on bare oxides and graphite were 18% off, which passes (rev-vdW-DF2 was 29% off, and misses). The 20 prefactors of desorption were 1.5 decades off, mostly too high, which only just passes, but is no better than guessing one value for all. The 16 free-energy barriers to a first reaction on metals were 26% off, mostly too low, which misses (rev-vdW-DF2 was 26% off, mostly too low, and misses). The 14 free-energy barriers to a layer's decomposition on metals were 51% off, mostly too high, which misses, and is no better than guessing one value for all (rev-vdW-DF2 was 50% off, and misses). The worst was four times too high, in a perfect layer that left its fragments no free site, and 3 more layers gave no value. The 10 chances that a precursor reacts at a collision were 4.2 decades off, too high in 8, which misses, and is no better than guessing one value for all (rev-vdW-DF2 was 4.0 decades off, too high in 8, and misses). About half of those references are our estimates from the dose that saturates a face, whereas the calculation is for its best site. The 12 chances that H₂ or CH₄ reacts at a collision with a metal were 1.6 decades off, too high in 12, which passes (rev-vdW-DF2 was 1.0 decades off, too high in 10, and passes). The 43 full layers' densities were 27% off, which misses. On metals the outcome was right for 42 of 43 molecules that react on heating, and 18 of 27 that leave whole, which misses. Another 5 of its slowest cases hadn't ended. No rate was checked for a precursor of Mo, Ru or Hf, on a native oxide, or for any precursor on a layer.", "Outside the rates, energies are electronic ones, extrapolated to no smearing, with no zero-point, thermal or entropy terms and no spin–orbit coupling. They hold for this slab and coverage, and the slab's size wasn't varied for this case.", "The layer is one small, perfect patch, and its neighbours' rearranging adds noise to every energy. A molecule beside a gap, a step or an earlier loss may go much sooner. One that has made further bonds to the face or to its neighbours, which this layer leaves out, may go much later.", "These are calculated steps on ideal slabs, and no forecast of whether or where a film grows, even where the methods agree. A rule that we built on such steps called 22 of 50 published cases of selective deposition rightly (44%), where always saying “no selectivity” gets 25.", "The Ta₂O₅ slab isn't in its lowest form. The values here count from the slab as it was prepared, unless they say otherwise."], "doubts": ["This is one patch of 1.3 nm² of one glass, whose sites differ from each other and from other patches'.", "The C₆H₁₂O that leaves is the enol. The ketone wasn't searched, and may leave sooner."], "reactions": [{"sort": "leaving with a proton of the face's", "equation": "C₆H₁₁O* + H* → C₆H₁₂O", "reacting_bonds": {"where_the_path's_search_began": "with the proton of an OH bonded to two Ta, for the first molecule that was tried", "bonds_to_form": ["H98–O97"], "bonds_to_break": ["O84–H98"], "bonds_free_to_break_or_stay": ["O97–Ta83"]}, "outcome": "One saddle was found on the path.", "values": [{"quantity": "energy of the highest saddle, from the surface before it", "eV": {"r²SCAN+rVV10": 0.67, "HSE06-D3(BJ)": 0.71, "optB88-vdW": 0.67, "rev-vdW-DF2": 0.64, "ωB97M-V": 0.74}, "agreement": "The slab's 5 methods with dispersion agree on the sign, and span 0.10 eV, or 15% of r²SCAN+rVV10's value."}, {"quantity": "reaction energy with all the products on the surface, from the surface before it", "eV": {"r²SCAN+rVV10": 0.23, "HSE06-D3(BJ)": 0.27, "optB88-vdW": 0.21, "rev-vdW-DF2": 0.23, "ωB97M-V": 0.18}, "agreement": "The slab's 5 methods with dispersion agree on the sign, and span 0.09 eV, or 39% of r²SCAN+rVV10's value."}, {"quantity": "reaction energy with the by-product in the gas, from the surface before it", "eV": {"r²SCAN+rVV10": 1.55, "HSE06-D3(BJ)": 1.62, "optB88-vdW": 1.67, "rev-vdW-DF2": 1.39, "ωB97M-V": 1.64}, "agreement": "The slab's 5 methods with dispersion agree on the sign, and span 0.28 eV, or 18% of r²SCAN+rVV10's value."}, {"quantity": "desorption energy of the by-product, which includes the surface's relaxation afterwards, with no barrier searched for", "eV": {"r²SCAN+rVV10": 1.33, "HSE06-D3(BJ)": 1.35, "optB88-vdW": 1.46, "rev-vdW-DF2": 1.15, "ωB97M-V": 1.46}, "agreement": "The slab's 5 methods with dispersion agree on the sign, and span 0.31 eV, or 23% of r²SCAN+rVV10's value."}], "states": [{"state": "the path's start", "is": "a minimum", "energy_eV": 0.02, "lengths_Å": {"H98–O97": 2.9, "O84–H98": 0.96, "O97–Ta83": 1.91}}, {"state": "the saddle", "is": "a saddle", "energy_eV": 0.67, "lengths_Å": {"H98–O97": 1.25, "O84–H98": 1.19, "O97–Ta83": 2.16}, "angles_deg": {"O84–H98–O97": 140, "Ta83–O97–H98": 74}, "imaginary_wavenumber_per_cm": 1055, "bonded_neighbours_Å": {"Ta83": "O80 1.88, O73 1.89, O70 1.90, O84 2.05, O64 2.06, O97 2.16, H98 2.18", "O84": "H98 1.19, Ta77 2.00, Ta83 2.05", "O97": "H98 1.25, C120 1.37, Ta83 2.16", "H98": "O84 1.19, O97 1.25, Ta83 2.18"}, "bader_charges_e": {"Ta83": 3.05, "O84": -1.28, "O97": -1.25, "H98": 0.62}, "gap_eV": {"r²SCAN+rVV10": 2.04, "HSE06-D3(BJ)": 2.84}, "dipole_e_Å": 0.42}, {"state": "the path's end", "is": "a minimum", "energy_eV": 0.23, "lengths_Å": {"H98–O97": 0.97, "O84–H98": 2.15, "O97–Ta83": 2.33}, "bonded_neighbours_Å": {"Ta83": "O73 1.87, O70 1.90, O84 1.92, O80 1.93, O64 2.07, O97 2.33", "O84": "Ta83 1.92, Ta77 1.96", "O97": "H98 0.97, C120 1.41, Ta83 2.33", "H98": "O97 0.97"}, "bader_charges_e": {"Ta83": 3.03, "O84": -1.24, "O97": -1.18, "H98": 0.61}, "gap_eV": {"r²SCAN+rVV10": 2.08, "HSE06-D3(BJ)": 2.89}, "dipole_e_Å": 0.61}, {"state": "the surface after the step", "is": "a minimum", "bonded_neighbours_Å": {"Ta83": "O73 1.84, O84 1.89, O70 1.90, O80 1.92, O64 2.07", "O84": "Ta83 1.89, Ta77 1.98"}, "bader_charges_e": {"Ta83": 2.98, "O84": -1.21}, "gap_eV": {"r²SCAN+rVV10": 2.0, "HSE06-D3(BJ)": 2.79}, "band_edges_from_the_vacuum_eV": {"r²SCAN+rVV10": {"highest_filled": -4.97, "lowest_empty": -2.98}, "HSE06-D3(BJ)": {"highest_filled": -5.47, "lowest_empty": -2.68}}, "dipole_e_Å": 0.31}, {"state": "the leaving gas", "is": "a molecule of C₆H₁₂O", "lengths_Å": {"H98–O97": 0.96}, "bonded_neighbours_Å": {"O97": "H98 0.96, C120 1.37", "H98": "O97 0.96"}, "bader_charges_e": {"O97": -1.15, "H98": 0.57}, "homo_lumo_gap_eV": {"r²SCAN+rVV10": 5.01, "HSE06-D3(BJ)": 5.32}}], "vibrations_at_its_top": {"method": "r²SCAN+rVV10, harmonic, with imaginary wavenumbers written as negative", "moving_atoms": "C6H12O2", "zero_point_energy_less_the_reactants_eV": -0.11, "wavenumbers_per_cm": [3119, 3111, 3093, 3089, 3084, 3066, 3062, 3021, 3017, 3009, 2999, 1804, 1694, 1498, 1494, 1486, 1484, 1483, 1461, 1395, 1386, 1374, 1340, 1312, 1302, 1282, 1212, 1194, 1144, 1086, 1076, 1070, 1039, 992, 925, 841, 821, 809, 771, 707, 635, 565, 518, 441, 415, 358, 333, 321, 283, 244, 219, 154, 147, 114, 101, 86, 61, 38, 24, -1050]}, "positions_Å": {"the saddle": "O64 5.61 7.18 15.31; O70 2.89 10.02 14.93; O73 4.85 8.96 13.33; Ta77 6.02 11.63 16.05; O80 2.93 7.18 14.66; Ta83 4.12 8.58 15.04; O84 5.40 9.73 16.16; O97 3.78 8.45 17.16; H98 4.73 9.24 17.02; H116 4.01 10.24 18.95; C117 2.21 9.93 21.25; C118 1.98 10.41 19.81; C119 2.99 9.85 18.86; C120 2.75 8.90 17.95; C121 1.43 8.23 17.72; C122 0.45 9.04 16.86; H123 1.50 10.39 21.94; H124 3.22 10.19 21.58; H125 2.11 8.85 21.32; H126 2.02 11.50 19.79; H127 0.97 10.13 19.50; H128 1.60 7.25 17.26; H129 0.96 8.05 18.69; H130 0.80 9.14 15.83; H131 0.33 10.05 17.25; H132 -0.53 8.56 16.84", "the surface after the step": "O64 5.64 7.15 15.31; O70 2.84 9.93 14.89; O73 4.89 8.91 13.29; Ta77 5.91 11.49 16.09; O80 2.96 7.13 14.91; Ta83 4.19 8.60 14.97; O84 5.19 9.65 16.19"}}], "rates": {"about": "Rates are by transition-state theory, from each named method's energies on r²SCAN+rVV10's structures, with a value for each temperature. The spread is the range of the methods' logarithms. rev-vdW-DF2 and optB88-vdW are close kin, so their agreement shows little. Gases are ideal, with their translation, rigid rotation, symmetry number and spin. Calculated vibrations are r²SCAN+rVV10's harmonic ones, of the whole molecule and of the surface's light atoms that it engages. A small imaginary one counts as real, and any under 50 cm⁻¹ is raised to that. Every site is taken to cover 0.2 nm², to match the calculated one, to ignore its neighbours and to trap each molecule that strikes it while it's empty. Desorption follows from that by detailed balance. “At once” marks a constant over kT/h, about 10¹³ s⁻¹, where this theory fails and no spread is given. A reaction's rate is how fast an unreacted site is converted for good, if that were its only reaction. A layer's group that leaves as a molecule counts as lost only once it's in the gas. Tunnelling, other conformers and a weakly bound molecule's free gliding are left out, so the spread isn't the whole error. These are single steps on an ideal face, and not rates of growth.", "celsius": [150, 250, 350, 450], "reactions": [{"equation": "C₆H₁₁O* + H* → C₆H₁₂O", "vibrations": "calculated", "over_its_transition_state": {"log10_prefactor_per_second_at_250_C": 12.7, "arrhenius_activation_energy_eV_at_250_C": {"r²SCAN+rVV10": 0.56, "rev-vdW-DF2": 0.54, "optB88-vdW": 0.56, "HSE06-D3(BJ)": 0.6, "ωB97M-V": 0.64}, "log10_rate_constant_per_second": {"r²SCAN+rVV10": [6.1, 7.3, 8.2, 8.8], "rev-vdW-DF2": [6.3, 7.6, 8.4, 9.0], "optB88-vdW": [6.0, 7.3, 8.2, 8.8], "HSE06-D3(BJ)": [5.6, 6.9, 7.9, 8.5], "ωB97M-V": [5.2, 6.6, 7.6, 8.3], "spread": [1.1, 1.0, 0.8, 0.7]}}, "log10_reverse_rate_constant_per_second": {"r²SCAN+rVV10": [9.0, 9.7, 10.2, 10.6], "rev-vdW-DF2": [9.4, 10.0, 10.5, 10.8], "optB88-vdW": [8.8, 9.6, 10.1, 10.5], "HSE06-D3(BJ)": [9.1, 9.8, 10.2, 10.6], "ωB97M-V": [7.6, 8.6, 9.2, 9.7], "spread": [1.8, 1.4, 1.3, 1.1]}, "desorption_of_its_by_product": {"log10_prefactor_per_second_at_250_C": 18.4, "arrhenius_activation_energy_eV_at_250_C": {"r²SCAN+rVV10": 1.21, "rev-vdW-DF2": 1.04, "optB88-vdW": 1.35, "HSE06-D3(BJ)": 1.23, "ωB97M-V": 1.35}, "log10_rate_constant_per_second": {"r²SCAN+rVV10": [3.9, 6.7, 8.5, 9.9], "rev-vdW-DF2": [5.9, 8.3, 9.9, 11.1], "optB88-vdW": [2.3, 5.4, 7.4, 8.9], "HSE06-D3(BJ)": [3.6, 6.5, 8.4, 9.7], "ωB97M-V": [2.3, 5.4, 7.4, 8.9], "spread": [3.6, 2.9, 2.5, 2.2]}}, "log10_rate_per_site_per_second": {"r²SCAN+rVV10": [1.0, 4.3, 6.5, 8.1], "rev-vdW-DF2": [2.9, 5.9, 7.8, 8.8], "optB88-vdW": [-0.5, 3.1, 5.5, 7.3], "HSE06-D3(BJ)": [0.1, 3.6, 6.0, 7.6], "ωB97M-V": [-0.1, 3.4, 5.8, 7.4], "spread": [3.4, 2.8, 2.3, 1.5]}}]}, "notes_on_the_results": {"doubts": ["The step C₆H₁₁O* + H* → C₆H₁₂O uses up a cell's 2 remaining acidic H, so by itself it can take at most 2 of its 4 molecules, and only thins the layer."]}, "run_times": ["r²SCAN+rVV10 relaxation, with the learned potential PET-MAD choosing the steps, 3 runs (147 to 166 atoms): 113 to 308 s each on 16 vCPUs (AMD EPYC, Intel Xeon).", "r²SCAN+rVV10 single point, with a search for lower electronic states, 7 runs (147 to 166 atoms): 200 to 442 s each on 16 vCPUs (AMD EPYC, Intel Xeon).", "search for the step's paths with the learned potential PET-MAD and D3(BJ) (166 atoms): 2,608 s on 32 vCPUs (AMD EPYC).", "r²SCAN+rVV10 search for saddles and their ends in the DFT code, with the learned potential PET-MAD choosing the steps (166 atoms): 1,628 s on 16 vCPUs (Intel Xeon).", "r²SCAN+rVV10 relaxation of a molecule in the DFT code, with the learned potential PET-MAD choosing the steps (19 atoms): 35 s on 8 vCPUs (AMD EPYC).", "r²SCAN+rVV10 single point of a molecule in the DFT code, with a search for lower electronic states (19 atoms): 59 s on 8 vCPUs (AMD EPYC).", "rev-vdW-DF2 single point of a molecule in the DFT code, with a search for lower electronic states (19 atoms): 136 s on 8 vCPUs (Intel Xeon).", "optB88-vdW single point of a molecule in the DFT code, with a search for lower electronic states (19 atoms): 142 s on 8 vCPUs (Intel Xeon).", "HSE06-D3(BJ) single point of a molecule in the DFT code, with a search for lower electronic states (19 atoms): 42 s on 16 vCPUs (AMD EPYC).", "ωB97M-V single point of a molecule in the DFT code, with a search for lower electronic states (19 atoms): 57 s on 16 vCPUs (AMD EPYC).", "rev-vdW-DF2 single point, with a search for lower electronic states (166 atoms): 99 s on 16 vCPUs (AMD EPYC).", "optB88-vdW single point, with a search for lower electronic states (166 atoms): 131 s on 16 vCPUs (Intel Xeon).", "HSE06-D3(BJ) single point, with a search for lower electronic states (166 atoms): 491 s on 16 vCPUs (AMD EPYC).", "ωB97M-V single point, with a search for lower electronic states (166 atoms): 1,668 s on 16 vCPUs (AMD EPYC).", "rev-vdW-DF2 single points on 3 structures in the DFT code, with a search for lower electronic states (166 atoms): 283 s on 16 vCPUs (Intel Xeon).", "optB88-vdW single points on 3 structures in the DFT code, with a search for lower electronic states (166 atoms): 311 s on 16 vCPUs (Intel Xeon).", "HSE06-D3(BJ) single points on 3 structures in the DFT code, with a search for lower electronic states (166 atoms): 1,660 s on 16 vCPUs (AMD EPYC).", "ωB97M-V single points on 3 structures in the DFT code, with a search for lower electronic states (166 atoms): 4,672 s on 16 vCPUs (AMD EPYC).", "r²SCAN+rVV10 force constants by finite differences in the DFT code, 7 runs (147 to 166 atoms): 109 to 2,124 s each on 16 vCPUs (AMD EPYC, Intel Xeon).", "r²SCAN+rVV10 force constants by finite differences in the DFT code (19 atoms): 1,834 s on 8 vCPUs (Intel Xeon)."]}